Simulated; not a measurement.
{"formula": "CuSO4", "space_group": "Pnma", "property": "relaxed structure and ground state", "method": {"name": "r²SCAN0", "program": "dft", "in_general": "The crystal is relaxed with density functional theory in a plane-wave PAW code, using r²SCAN0, a hybrid of r²SCAN with a quarter of exact exchange, with spin. DFT starts from a learned potential's guess (PET-MAD or PET-OMat) where that lies near the starting structure, and from the starting structure too where the guess goes far. A few collinear magnetic orders are tried wherever a moment survives, and the relaxation keeps the starting symmetry unless such an order lowers it. All this is at 0 K, for perfectly ordered crystals, without zero-point energy, spin–orbit coupling, a Hubbard U or long-range dispersion forces. Here r²SCAN relaxes each crystal first and searches its magnetic orders. r²SCAN0 then relaxes it again on a coarser k-mesh, and its energy is corrected to the usual mesh by the change that r²SCAN shows between the two. In HSE06, where we tested it, that leaves an error of about 2 meV per atom in an insulator, and up to 20 in a metal. Where both functionals give a crystal no moments and a gap of over 0.15 eV, and r²SCAN shows that the coarser mesh displaces its structure, that is corrected in the same way."}, "values": {"volume_Å3_per_atom": 11.18, "density_g_per_cm3": 3.95, "formation_energy_eV_per_atom": -1.373, "band_gap_eV": 5.43, "least_direct_gap_eV": 5.55, "magnetic_order": "antiferromagnetic", "net_spin_moment_μB_per_formula_unit": 0.0, "largest_atomic_spin_moment_μB": 0.83}, "structure": {"cell": {"a": 8.377, "b": 6.661, "c": 4.809}, "sites": [["Cu", "4a", 0, 0, 0], ["S", "4c", 0.183, 0.25, 0.4504], ["O", "4c", 0.1286, 0.25, 0.7354], ["O", "4c", 0.3623, 0.25, 0.439], ["O", "8d", 0.1316, 0.0679, 0.3085]], "relaxed_in": "r²SCAN0", "starting_structure": "a measured one from the Crystallography Open Database", "before_relaxation": {"space_group": "Pnma", "cell": {"a": 8.409, "b": 6.709, "c": 4.833}, "sites": [["Cu", "4a", 0, 0, 0], ["S", "4c", 0.1836, 0.25, 0.4498], ["O", "4c", 0.1293, 0.25, 0.7353], ["O", "4c", 0.3646, 0.25, 0.4385], ["O", "8d", 0.1328, 0.0674, 0.3083]]}}, "measured": ["Measured at an unlisted temperature: a = 8.409 Å, b = 6.709 Å and c = 4.833 Å (Wildner and Giester, Mineralogy and Petrology, 1988; COD 9009830). The relaxed volume is 1.6% smaller. In the measured cell, the relaxed fractional coordinates put every atom within 0.02 Å of its measured place."], "notes_on_the_results": {"notes": ["Relaxed CuSO₄: space group Pnma, 24 atoms in the primitive cell, 11.18 Å³ per atom, 3.95 g/cm³", "Neighbours: Cu has 6 O (2 at 1.90, 2 at 2.05 and 2 at 2.36 Å) [CuO₆ octahedron, uneven bonds, angles 76 to 104°]. S has 4 O (1 at 1.44, 2 at 1.46 and 1 at 1.50 Å). O1 has 1 S at 1.44 Å and 2 Cu at 2.36 Å. O2 has 1 S at 1.50 Å and 2 Cu at 2.05 Å. O3 has 1 S at 1.46 Å and 1 Cu at 1.90 Å (S–O–Cu 137°). The shortest Cu–Cu distance is 3.33 Å.", "Formation energy: −1.373 eV per atom, from fcc Cu (space group Fm-3m), orthorhombic S₈ (space group Fddd) and O₂ molecules.", "Magnetism: antiferromagnetic, with no net moment. Spins are opposed in all of the Cu–Cu pairs at 3.33 Å and in none at 4.81 Å. The spins form alternating (010) layers, 3.3 Å apart. The moments within atomic spheres, whose radii are about 0.4 of each atom's shortest bond and so grow with it, are Cu ±0.83 μB. r²SCAN searched the magnetic orders from 16 collinear starts, and its best with opposed spins was then relaxed in r²SCAN0, as were parallel spins. In r²SCAN0 it lies 3.6 meV per Cu below them. In r²SCAN itself, the best order with opposed spins lies 14.6 meV per Cu below parallel spins.", "r²SCAN had relaxed the crystal to 11.35 Å³ per atom.", "Band gap (r²SCAN0): 5.43 eV, indirect, from a point near k = (0.04, 0.03, 0.43) to the zone-boundary point k = (0, 0.5, 0). The least direct gap is 5.55 eV, at Γ. On this structure r²SCAN's gap is 1.09 eV, and its least direct gap is 1.21 eV. Here k is in the reciprocal axes of the conventional cell."]}, "run_times": {"this_calculation": ["r²SCAN single point, 9 runs (24 atoms): from 9 s (54 k-points, light settings) to 40 s (48 k-points, spin-polarised, light settings) on 4 vCPUs (AMD EPYC), summing to 4.2 min.", "r²SCAN single point, 19 runs (spin-polarised): from 7 s (24 atoms, 54 k-points, light settings) to 54 s (24 atoms, 144 k-points) on 16 vCPUs, summing to 7.7 min.", "r²SCAN relaxation, 2 runs (24 atoms, spin-polarised): 70 s (36 k-points, 7 steps) and 2.6 min (72 k-points, 9 steps) on 16 vCPUs (Intel Xeon).", "r²SCAN0 single point, 4 runs (24 atoms, 24 k-points, spin-polarised): 2.3 to 5.4 min each on 16 vCPUs, summing to 13 min.", "PBEsol+U single point, 5 runs (24 atoms, 12 k-points, spin-polarised): 9 to 33 s each on 4 vCPUs (AMD EPYC), summing to 78 s.", "PBEsol+U search for the lowest filling of the orbitals, 2 runs (24 atoms, 12 k-points, spin-polarised, light settings): 9 to 50 s each on 4 vCPUs (AMD EPYC).", "r²SCAN0 relaxation, 2 runs (24 atoms, 24 k-points, spin-polarised): 15 min (7 steps) and 39 min (8 steps) on 16 vCPUs (Intel Xeon).", "r²SCAN single point with band energies, 2 runs (24 atoms, 144 k-points, spin-polarised): 59 s (bands at 29 k-points) and 96 s (bands at 98 k-points) on 16 vCPUs (Intel Xeon).", "r²SCAN0 single point with band energies (24 atoms, 32 k-points, bands at 1 k-point, spin-polarised): 2.5 min on 16 vCPUs (AMD EPYC).", "Together these used 23 vCPU-hours."]}}